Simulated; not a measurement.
{"formula": "AgIrI4", "space_group": "C2/m", "property": "refractive index and optical absorption", "method": {"name": "r²SCAN+rVV10 by independent particles, moved to HSE06's gap, without excitons, local fields, phonons or spin–orbit coupling", "program": "dft", "known_error": "In our tests on 54 crystals with direct gaps over 1.2 eV, it missed the refractive index measured below the gap by 3% on average, while Abbe numbers were about a quarter too high, and absorption near the edge was often only half the measured."}, "notes": ["Local fields would lower the index and the absorption most for light polarised perpendicular to its layers. In our tests on four layered semiconductors, that index less the one within the layers was 0.2 to 0.6 too high, so a large birefringence may be half the real one, and a small one many times too small or of the wrong sign. If p, d or f levels of Ir and I form a band edge, spin–orbit coupling mixes them, which can brighten a weak or forbidden transition, though not one that parity forbids, and can shrink the spread between polarisations.", "The onsets share the error of HSE06's gap. In our tests on nine compounds of Pd, Pt or Ir without moments, none an oxide, fluoride or chloride, HSE06 missed the measured gap by 0.3 eV on average, either way.", "Coordinates of k are in the reciprocal axes of the conventional cell.", "The remaining notes are on the crystal's structure and ground state.", "r²SCAN+rVV10 puts Cu's and Ag's filled d levels too high, so such a compound's gap is typically 1 to 2 eV too narrow, and can close."], "caution": "Some of these results are doubtful; see the notes after them.", "structure": {"cell": {"a": 12.697, "b": 4.021, "c": 7.419, "beta": 101.77}, "sites": [["Ag", "2a", 0, 0, 0], ["Ir", "2d", 0, 0.5, 0.5], ["I", "4i", 0.1169, 0, 0.4018], ["I", "4i", 0.3718, 0, 0.1614]], "relaxed_in": "r²SCAN+rVV10", "starting_structure": "a calculated one from the Alexandria database"}, "values": {"refractive_index_at_long_wavelengths": 2.72, "electronic_permittivity": 7.41, "refractive_index_at_589_nm": 3.37, "refractive_index_at_589_nm_by_polarisation": {"at 28° from c": 3.14, "along b": 3.22, "at 16° from a": 3.75}, "birefringence_at_long_wavelengths": 0.078, "birefringence_at_589_nm": 0.609, "abbe_number": null, "onset_of_direct_absorption_at_1_per_μm_eV": 1.93, "onset_above_band_gap_eV": 0.71, "onset_of_direct_absorption_at_10_per_μm_eV": 2.24, "direct_absorption_at_589_nm_per_μm": 6.0, "efficiency_of_an_ideal_solar_cell_0.5_μm_thick_by_direct_absorption_percent": 13.8}, "ground_state": {"method": "r²SCAN+rVV10", "program": "dft", "energy_above_hull_meV_per_atom": 42, "magnetic_order": "none"}, "notes_on_the_results": {"notes": ["Every transition is moved up by 0.72 eV, which makes the least direct gap 1.85 eV, as in HSE06. The band gap in HSE06 is 1.22 eV, and without phonons nothing is absorbed between the two.", "The transition across r²SCAN+rVV10's least direct gap, at a point near k = (0.59, 0.18, 0.2), is weak: its Kane energy 2|p|²/m is 0.04 eV, as a mean over polarisations. The first transition at that point whose mean Kane energy is 1 eV or more lies 2.28 eV higher.", "Some polarisation reaches 1 per μm at 1.89 eV, and at 2.09 eV all of them do, a spread of 0.20 eV. The first polarisation lies at 39° from c and the last at 26° from c, 65° apart.", "Up to 9 eV, the mean ε₂, smoothed by 0.1 eV, has peaks of 6.9 at 3.0 eV, 6.3 at 4.1 eV, 8.5 at 6.0 eV and 8.3 at 7.0 eV.", "Light of 589 nm lies above the direct gap, so the index there is the real part of a complex one, which we haven't tested and which can change fast with the wavelength. The mean index rises by 0.0476 from 656 to 486 nm, for an Abbe number of 49.9, which doesn't count, since the crystal absorbs at or near those wavelengths.", "Sunlight (AM1.5G) offers 38.9 mA/cm² above the band gap of 1.22 eV, of which a film 500 nm thick on a mirror, with no reflection at its front, absorbs 16.6 by direct transitions. With only the radiative loss of a perfect absorber with that gap, a film's efficiency would be 13.8%. With so indirect a gap a real film also absorbs with a phonon's help, as silicon does, and could be far more efficient."]}, "run_times": {"this_property": ["HSE06 single point with band energies (6 atoms, 96 k-points, bands at 9 k-points): 52 s on 16 vCPUs (Intel Xeon).", "r²SCAN+rVV10 single point with independent-particle optics (6 atoms, 200 k-points, 100-point k-mesh for the optics, 90 bands, k·p interpolation between the k-points): 79 s on 4 vCPUs (Intel Xeon).", "r²SCAN+rVV10 single point with independent-particle optics (6 atoms, 200 k-points, 1 k-point for the optics, 16 empty bands): 50 s on 4 vCPUs (Intel Xeon).", "Together these used 22 vCPU-minutes."]}}